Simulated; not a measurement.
{"material": "amorphous SiO₂/largely crystalline HfO₂ with an oxide layer of 75% Na and 25% Li", "family": "dipole layers between amorphous silica and largely crystalline hafnia", "design": {"dopant": "Li", "codopant": "Na", "share": 75}, "added_cations_1e14_per_cm2": {"Li": 1.81, "Na": 5.44}, "method": "Learned potentials made this structure. NEP89 quenched the two films, and PET-MAD relaxed them, and then, with every mass set to 25 u, melted the middle of the stack at 5000 K, held it at 3200 K for 4.5 ps, cooled it to 1400 K in 9 ps and then to 100 K, and relaxed it. r²SCAN at 500 eV (PAW, Γ point, dipole correction) then relaxed it for up to 12 steps, towards 0.12 eV/Å. Atoms tagged 0 stayed where the potentials put them, and those tagged 2 moved as one body. The undoped stacks' and crystalline oxides' values were calculated beforehand in the DFT code, with the same PAW files. A threshold shift is the vacuum step of a blank, which is the same stack with a layer of HfO₂, less this stack's.", "check_against_measurements": "This method missed its check: for six elements, differences between mean shifts were 0.32 V off, where 0.25 was allowed and predicting no change gives 0.44. That supports a large change's direction, and not its size. The other quantities are unchecked. No measured shift was compared for Li. No measured shift was compared for Na.", "limits": "There is no silicon channel, gate metal or fixed charge, and the layer was put at the interface by hand. The potentials have no explicit long-range electrostatics. PET-MAD's energies favour large dipoles more than r²SCAN's do, so it probably exaggerates differences between layers. The slab's free faces can set its gap. The melt's height is fixed by an assumed volume for each oxide, which the added thickness mostly repeats.", "note": "This is one small glass. Its step scatters from glass to glass by 0.6 to 1.2 V, depending on the layer, so only the mean of many is a prediction. A state's shares are as the DFT code divides it among the atoms, and another division would give other shares.", "zero_of_the_shifts": "The blank only adds HfO₂ to HfO₂, which should shift nothing, yet its vacuum step lies 0.26 ± 0.05 V from that of the stack with no layer, for an unknown cause. So the zero of these shifts is unsure by about that much, and those from the blank were mostly more negative than the measured ones.", "threshold_shift_of_all_cells_V": {"mean": -1.454, "standard_error": 0.088, "cells": 125, "mean_from_the_stack_with_no_layer": -1.189}, "r2SCAN": {"vacuum_step_hafnia_less_silica_eV": 1.231, "slab_gap_eV": 2.998, "highest_filled_state_shares": {"Si": 0.0, "O": 0.95, "Hf": 0.05, "Na": 0.0, "Li": 0.0}, "lowest_empty_state_shares": {"Si": 0.31, "O": 0.66, "Hf": 0.0, "Na": 0.03, "Li": 0.0}, "threshold_shift_V": -3.206, "largest_force_left_eV_per_angstrom": 0.076, "dopants": {"Li": {"effective_coordination_number": 3.01, "oxygen_bond_angstrom": 1.908, "share_of_its_oxygens_on_Si": 0.33, "share_of_its_oxygens_on_Hf": 0.83}, "Na": {"effective_coordination_number": 4.95, "oxygen_bond_angstrom": 2.42, "share_of_its_oxygens_on_Si": 0.71, "share_of_its_oxygens_on_Hf": 0.46}}, "Si_O_Si_bridges": 42, "oxygens_on_one_Si": 12, "O_O_bonds": 0}, "structure_from_the_learned_potentials": {"cell_angstrom": [10.5, 10.5, 28.0], "elements": "Si Si O O O Si O Si Si O O Si O O Si O O O O O O Si O O Si Si Si Si O O O Si O O O O Si O Si O O O O O Si O O O Si O O Si O Si O O Si O O O Si O Si O O O O O Si O Si O O O O Hf O Hf O Hf O O Hf O Hf Hf O O Hf O O O Hf O Hf O Hf O O O Hf O Hf O Hf Hf O Hf O O O O O O O O O O O O Hf O O O O Hf Hf O O Hf O O O Hf Hf Hf O Hf O O Hf O O O Na Na O Na Na Na Na Li Li O O O", "tags": "011011000100011110110110101111011001110111111100100100111010000011000100212111112222122221121212211111221112212111212121221212121222212221112211111111111111", "positions_angstrom": [[5.265, 9.789, 6.273], [7.562, 5.792, 9.362], [2.102, 5.34, 14.384], [4.364, 3.748, 6.677], [8.61, 5.243, 10.458], [2.746, 1.672, 13.76], [2.082, 4.79, 7.328], [4.171, 7.804, 8.286], [0.012, 1.104, 7.0], [5.286, 0.009, 10.549], [4.382, 6.175, 8.005], [0.307, 8.926, 6.008], [2.952, 1.602, 7.483], [8.768, 2.31, 15.487], [9.406, 9.464, 11.028], [7.672, 4.469, 14.224], [3.149, 9.495, 11.923], [5.263, 8.869, 7.65], [9.955, 3.064, 10.949], [8.97, 0.526, 10.839], [6.665, 4.502, 8.798], [4.531, 9.215, 10.96], [1.839, 2.941, 9.193], [0.81, 10.486, 6.111], [8.699, 2.1, 11.266], [8.231, 9.89, 6.245], [3.506, 6.059, 14.001], [6.961, 7.667, 11.71], [4.577, 4.965, 13.43], [1.546, 0.984, 12.772], [0.596, 0.721, 8.498], [7.79, 6.11, 14.242], [10.175, 3.966, 14.067], [3.448, 6.298, 5.637], [4.139, 8.991, 5.347], [8.176, 8.796, 11.878], [1.834, 10.435, 11.565], [7.402, 2.411, 10.302], [2.056, 1.378, 8.816], [3.121, 7.184, 12.899], [9.414, 8.494, 9.738], [4.122, 7.005, 15.181], [6.811, 7.003, 10.2], [7.191, 6.543, 12.793], [10.12, 4.63, 10.401], [3.305, 2.81, 12.701], [1.498, 8.148, 5.217], [10.365, 4.466, 8.804], [8.739, 3.23, 14.162], [6.758, 9.815, 5.586], [2.825, 8.132, 7.428], [6.103, 3.277, 9.782], [8.307, 6.558, 8.097], [2.994, 7.885, 5.82], [3.987, 8.14, 9.839], [2.398, 0.566, 10.168], [4.822, 3.482, 12.746], [8.932, 0.849, 6.636], [0.483, 9.493, 11.496], [9.318, 9.075, 5.319], [3.603, 5.219, 6.898], [0.397, 2.699, 6.889], [4.455, 2.186, 7.284], [5.073, 0.924, 6.447], [5.271, 3.686, 11.116], [0.718, 5.434, 11.174], [5.297, 2.321, 8.683], [10.45, 8.149, 7.426], [1.056, 3.74, 7.998], [5.524, 8.395, 11.996], [9.045, 8.014, 8.256], [8.076, 9.159, 7.678], [2.11, 5.487, 22.723], [3.671, 4.469, 16.908], [9.105, 5.487, 22.72], [0.322, 5.608, 15.188], [7.345, 9.077, 17.092], [3.911, 5.51, 18.579], [0.598, 6.924, 16.71], [7.259, 10.417, 18.579], [9.098, 2.677, 22.779], [2.104, 0.236, 22.729], [0.356, 1.528, 22.357], [0.36, 0.275, 20.774], [9.108, 3.039, 17.422], [9.112, 9.366, 21.26], [9.11, 0.238, 22.731], [0.355, 3.001, 20.971], [3.857, 6.776, 22.356], [5.763, 0.986, 17.834], [5.63, 9.389, 19.259], [5.607, 7.926, 22.783], [7.299, 5.558, 18.609], [5.603, 0.236, 22.716], [1.916, 8.478, 17.164], [7.365, 0.269, 20.773], [2.108, 4.114, 21.252], [0.49, 1.984, 17.59], [2.053, 4.26, 18.994], [2.034, 9.768, 18.99], [3.655, 8.885, 14.094], [7.54, 4.271, 17.158], [9.102, 4.112, 21.254], [7.343, 5.523, 20.773], [0.358, 5.758, 18.551], [4.078, 0.065, 18.565], [5.717, 2.575, 13.662], [5.6, 4.116, 21.256], [2.11, 2.678, 22.78], [9.036, 6.659, 18.461], [2.107, 7.929, 22.781], [0.244, 9.629, 17.093], [2.275, 6.864, 18.529], [8.7, 1.375, 18.39], [7.362, 8.247, 20.971], [3.189, 1.59, 17.677], [5.602, 5.484, 22.734], [9.128, 9.509, 19.194], [3.845, 0.267, 20.768], [9.257, 4.228, 19.134], [5.608, 9.358, 21.252], [5.6, 2.677, 22.78], [5.578, 4.432, 19.21], [3.858, 8.243, 20.963], [3.774, 0.494, 14.045], [3.852, 1.527, 22.349], [2.194, 3.092, 17.08], [3.854, 2.991, 20.955], [5.492, 9.263, 14.798], [7.356, 6.776, 22.357], [0.36, 8.247, 20.961], [0.362, 5.524, 20.768], [7.35, 2.997, 20.961], [0.126, 0.304, 18.663], [0.36, 6.78, 22.351], [2.109, 9.364, 21.254], [3.861, 5.52, 20.772], [5.785, 8.07, 16.381], [2.089, 2.321, 15.077], [9.318, 6.606, 14.382], [7.353, 1.53, 22.352], [9.112, 7.926, 22.783], [5.608, 6.636, 17.942], [3.95, 9.059, 17.192], [6.11, 0.467, 12.928], [1.294, 3.799, 12.574], [8.44, 2.217, 12.856], [6.885, 0.311, 9.149], [5.752, 4.469, 15.72], [0.258, 0.668, 15.384], [5.318, 1.168, 15.642], [1.814, 6.804, 11.61], [9.146, 8.332, 17.543], [6.883, 6.654, 15.438], [0.243, 4.417, 16.863], [2.072, 8.954, 15.192]]}, "structure_after_r2SCAN": {"cell_angstrom": [10.5, 10.5, 28.0], "elements": "Si Si O O O Si O Si Si O O Si O O Si O O O O O O Si O O Si Si Si Si O O O Si O O O O Si O Si O O O O O Si O O O Si O O Si O Si O O Si O O O Si O Si O O O O O Si O Si O O O O Hf O Hf O Hf O O Hf O Hf Hf O O Hf O O O Hf O Hf O Hf O O O Hf O Hf O Hf Hf O Hf O O O O O O O O O O O O Hf O O O O Hf Hf O O Hf O O O Hf Hf Hf O Hf O O Hf O O O Na Na O Na Na Na Na Li Li O O O", "tags": "011011000100011110110110101111011001110111111100100100111010000011000100212111112222122221121212211111221112212111212121221212121222212221112211111111111111", "positions_angstrom": [[5.265, 9.789, 6.273], [7.586, 5.768, 9.363], [2.165, 4.998, 14.064], [4.364, 3.748, 6.677], [8.604, 5.148, 10.447], [2.955, 1.363, 13.641], [2.082, 4.79, 7.328], [4.171, 7.804, 8.286], [0.012, 1.104, 7.0], [5.319, -0.092, 10.564], [4.382, 6.175, 8.005], [0.307, 8.926, 6.008], [2.952, 1.602, 7.483], [8.8, 1.806, 15.244], [9.43, 9.354, 10.991], [7.798, 4.079, 13.911], [3.144, 9.262, 11.828], [5.263, 8.869, 7.65], [9.958, 2.909, 10.827], [8.995, 0.359, 10.562], [6.665, 4.502, 8.798], [4.586, 9.105, 10.98], [1.845, 2.937, 9.195], [0.81, 10.486, 6.111], [8.727, 1.901, 11.07], [8.231, 9.89, 6.245], [3.613, 5.72, 13.915], [7.027, 7.57, 11.747], [4.73, 4.652, 13.412], [1.666, 0.782, 12.714], [0.596, 0.721, 8.498], [7.903, 5.703, 14.119], [10.279, 3.437, 13.865], [3.448, 6.298, 5.637], [4.139, 8.991, 5.347], [8.215, 8.742, 11.896], [1.893, 10.264, 11.489], [7.492, 2.295, 10.072], [2.056, 1.378, 8.816], [3.362, 6.89, 12.812], [9.431, 8.331, 9.755], [4.111, 6.59, 15.187], [6.859, 6.976, 10.212], [7.34, 6.398, 12.746], [10.102, 4.515, 10.409], [3.483, 2.501, 12.569], [1.498, 8.148, 5.217], [10.365, 4.466, 8.804], [8.807, 2.784, 13.972], [6.758, 9.815, 5.586], [2.825, 8.132, 7.428], [6.187, 3.221, 9.74], [8.307, 6.558, 8.097], [2.994, 7.885, 5.82], [4.068, 8.052, 9.836], [2.425, 0.489, 10.115], [4.978, 3.192, 12.717], [8.932, 0.849, 6.636], [0.494, 9.406, 11.445], [9.318, 9.075, 5.319], [3.603, 5.219, 6.898], [0.397, 2.699, 6.889], [4.455, 2.186, 7.284], [5.073, 0.924, 6.447], [5.454, 3.525, 11.132], [0.704, 5.239, 11.238], [5.297, 2.321, 8.683], [10.45, 8.149, 7.426], [1.056, 3.74, 7.998], [5.588, 8.303, 12.028], [9.045, 8.014, 8.256], [8.076, 9.159, 7.678], [2.292, 4.713, 22.528], [3.838, 3.845, 16.729], [9.288, 4.713, 22.524], [0.451, 5.015, 15.036], [7.574, 8.418, 16.926], [4.119, 4.844, 18.413], [0.806, 6.284, 16.539], [7.453, 9.737, 18.426], [9.281, 1.903, 22.584], [2.287, -0.538, 22.534], [0.539, 0.754, 22.162], [0.543, -0.499, 20.578], [9.292, 2.374, 17.205], [9.294, 8.592, 21.064], [9.293, -0.536, 22.536], [0.538, 2.227, 20.776], [4.04, 6.002, 22.16], [5.946, 0.34, 17.754], [5.811, 8.657, 19.04], [5.79, 7.152, 22.587], [7.483, 4.859, 18.437], [5.785, -0.538, 22.52], [2.103, 7.834, 17.012], [7.548, -0.505, 20.578], [2.291, 3.34, 21.057], [0.659, 1.283, 17.34], [2.23, 3.539, 18.833], [2.198, 9.071, 18.798], [3.838, 8.552, 14.045], [7.746, 3.663, 16.926], [9.285, 3.338, 21.058], [7.526, 4.749, 20.578], [0.543, 5.079, 18.398], [4.26, -0.579, 18.437], [5.821, 2.257, 13.656], [5.783, 3.342, 21.061], [2.292, 1.904, 22.585], [9.236, 5.964, 18.296], [2.29, 7.155, 22.586], [0.396, 8.927, 16.936], [2.454, 6.164, 18.375], [8.879, 0.692, 18.161], [7.544, 7.473, 20.775], [3.386, 0.912, 17.455], [5.785, 4.71, 22.539], [9.306, 8.806, 19.009], [4.028, -0.507, 20.573], [9.42, 3.498, 18.932], [5.791, 8.584, 21.057], [5.782, 1.903, 22.585], [5.769, 3.711, 18.999], [4.041, 7.469, 20.767], [3.96, 0.147, 13.88], [4.035, 0.753, 22.154], [2.367, 2.458, 17.002], [4.037, 2.217, 20.759], [5.639, 8.824, 14.81], [7.539, 6.002, 22.162], [0.543, 7.473, 20.765], [0.544, 4.75, 20.573], [7.532, 2.223, 20.766], [0.276, -0.387, 18.476], [0.543, 6.006, 22.156], [2.292, 8.59, 21.059], [4.044, 4.746, 20.576], [5.918, 7.529, 16.351], [2.31, 1.964, 14.964], [9.444, 6.107, 14.345], [7.536, 0.756, 22.156], [9.295, 7.152, 22.588], [5.787, 5.97, 17.807], [4.105, 8.438, 17.073], [6.361, 0.158, 13.048], [1.408, 3.394, 12.344], [8.433, 1.831, 12.64], [6.866, 0.212, 9.141], [5.912, 3.945, 15.551], [0.685, -0.046, 15.232], [5.335, 0.814, 15.68], [1.816, 6.505, 11.852], [9.338, 7.654, 17.354], [6.923, 6.109, 15.301], [0.418, 3.774, 16.688], [2.228, 8.632, 15.09]]}, "run_times": ["melt and quench of 2 cells with the learned potential PET-MAD, 64 runs (156 atoms): 2,071 to 7,393 s each on 4 vCPUs (AMD EPYC, Intel Xeon).", "r²SCAN relaxation, 126 runs (156 atoms): 105 to 1,042 s each on 16 vCPUs (AMD EPYC, Intel Xeon).", "HSE06 single point, 4 runs (156 atoms): 309 to 415 s each on 16 vCPUs (AMD EPYC)."]}